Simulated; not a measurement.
{"step": "CH3CH2I* → CH2CH2I* + H*", "covered_by": "(EtCp)*, 3 in the cell, or 1.9 a nm²", "abbreviations": {"EtCp": "ethylcyclopentadienyl, C7H9"}, "face": "Ir(111)", "about": "Part of a network of reactions for the thermal atomic layer deposition of Ir on itself. The slab was cut from the crystal at rev-vdW-DF2's lattice (a = 3.859 Å), and is 11.1 Å thick, with its lowest 67% of atoms held. In rev-vdW-DF2's tests of this slab with Cl, CO and an adatom, a finer k-mesh than the energies' moved an energy of adsorption by up to 0.02 eV (1.0%), a wider cell (where the site was the same) by 0.05 eV (2.3%), and more held layers by 0.06 eV (2.9%), where the percentages are of those energies' mean size.", "method": "Plane-wave PAW DFT in our DFT code. rev-vdW-DF2 made the structures and vibrations, from starts that learned potentials proposed, and r²SCAN+rVV10, optB88-vdW and RPBE are single points on those structures. optB88-vdW is close kin to rev-vdW-DF2, so their agreement shows little. RPBE has no dispersion, so it binds large fragments too weakly, to the slab and to each other. A star marks what is adsorbed. Energies are electronic, with no zero-point energy unless they say so. PET-MAD ran with D3 dispersion. The slab is Ir150, with its lowest 100 atoms held, in a cell of 1.61 nm² by 30 Å, with a dipole correction. Its k-mesh is 2×2 shifted for structures and 3×3 shifted for energies, which are extrapolated from a Gaussian smearing of 0.2 eV. Each energy had a search for lower electronic states. rev-vdW-DF2's also tested for a magnet, and the other methods have spin only where it found one. In a bond or a structure the slab's atoms are marked (s) and the layer's (l), and z is from the slab's highest atom under the layer alone. Atoms count as bonded within 1.22 times the sum of their covalent radii plus 0.1 Å, and hollows of different stacking aren't told apart. Wavenumbers are with the slab held still, so by the reduced mass the stretch of a bond to one of its atoms is too low, by up to about half where that atom is much the lighter. The layer is held still too, so the stretch of a heavy atom's bond to one of its light atoms can be several times too low. The layer's copies are spectators, and whatever the equation names is added to them. Every structure has that same count, which stay whole on the slab but are arranged anew, and its energy is taken against the layer alone, as its own search arranged it, which needn't be the lowest way. What is added can squeeze the spectators into the rest of a small cell, which can cost more than on a wide face at this coverage. Only a metal atom that is added, bare or in a complex, may bond to spectators, and not if one of its ligands is their like. Any other bond to one counts as another species, and so as another step. Whether such a layer would form, or last at a process's temperature, isn't tested here. Each reactant and product is at its lowest found, in a cell of its own with the whole layer.", "the_layer_alone_in_rev-vdW-DF2": {"copies_by_their_bonds": {"C to 1 Ir (×5)": 3}}, "search": "The learned potential PET-MAD began 18 scans and 40 guesses with the bonds half made, tried tops in 80 further arrangements of the spectators, and refined the lowest. DFT tried 3 of its lowest paths, and a lower one may exist. Moves between sites, of the spectators too, are taken to be faster than the step.", "known_errors": ["Against 15 barriers of small molecules on Ru, Rh, Ir and NiAl, derived from measurements (three are those of functionals that match molecular beams, one of them RPBE), the mean absolute error was 0.41 eV (46% of the mean size) in rev-vdW-DF2, 0.50 (55%) in r²SCAN+rVV10, 0.35 (39%) in optB88-vdW and 0.16 (18%) in RPBE. On average rev-vdW-DF2 put the 7 from the gas 0.56 eV (77%) too low, the 5 splittings on the surface 0.29 eV (31%) too low and the 3 recombinations 0.28 eV (22%) too high. In rev-vdW-DF2, 29 differences between them of over 0.2 eV (0.87 on average) were 58% off, and 86% had the right sign. So rev-vdW-DF2 missed our pass mark (0.2 eV and 25%, with differences under 50% off and 85% right in sign). RPBE met it. Trends between faces are barely tested. No measured case had a halogen, a precursor or a large ligand, or was on Mo or a silicide.", "That check is of clean faces. Among spectators only two values were checked, water's binding among O on Ru and CO's barrier to burning among O on Rh (with 0.44 of a layer, against the measured 0.5), and the mean absolute error was 0.18 eV (20% of the mean size) in rev-vdW-DF2, 0.33 (37%) in r²SCAN+rVV10, 0.18 (21%) in optB88-vdW and 0.27 (30%) in RPBE. These are too few for a pass.", "A lower arrangement may exist. A fragment that is no step's reactant has seldom had such a start.", "Of 161 random states and tops on covered faces, a search twice as long from another seed found one lower by over 0.1 eV for 29 (18%), by 1.12 eV at most, and only a higher one for 25. It found one for 1 of the 2 that had none.", "In 14 random cases with no spin in the narrower cells, VASP's r²SCAN+rVV10 gave the saddles' heights over their two ends within 0.008 eV of this program's on average (1.0% of their mean size), and 0.04 eV at worst."], "outcome": "The top is a saddle that was converged on DFT's forces, with a negative curvature along its mode. DFT relaxations from its two sides gave the structures before and after it. Those could stop at 0.05 eV/Å, so either may be a shelf and no true minimum.", "top_above_the_reactants_eV": {"covered": {"rev-vdW-DF2": 0.3, "r²SCAN+rVV10": 0.29, "optB88-vdW": 0.38, "RPBE": 0.47, "range": "0.18 eV, 50% of their mean size (0.09 eV without RPBE)"}, "clean": {"rev-vdW-DF2": 0.22, "r²SCAN+rVV10": 0.23, "optB88-vdW": 0.24, "RPBE": 0.29}}, "top_above_the_free_molecule_eV": {"covered": {"rev-vdW-DF2": -0.63, "r²SCAN+rVV10": -0.79, "optB88-vdW": -0.65, "RPBE": 0.4, "range": "1.19 eV, 193% of their mean size (0.16 eV without RPBE)", "signs": "differ, but only by RPBE's"}, "clean": {"rev-vdW-DF2": -0.96, "r²SCAN+rVV10": -1.19, "optB88-vdW": -0.9, "RPBE": 0.14}}, "top_above_the_products_eV": {"covered": {"rev-vdW-DF2": 0.26, "r²SCAN+rVV10": 0.35, "optB88-vdW": 0.28, "RPBE": 0.4, "range": "0.14 eV, 43% of their mean size (0.09 eV without RPBE)"}, "clean": {"rev-vdW-DF2": 0.36, "r²SCAN+rVV10": 0.48, "optB88-vdW": 0.38, "RPBE": 0.18}}, "reaction_energy_eV": {"covered": {"rev-vdW-DF2": 0.04, "r²SCAN+rVV10": -0.07, "optB88-vdW": 0.1, "RPBE": 0.07, "range": "0.17 eV, of values near zero (0.17 eV without RPBE)", "signs": "differ"}, "clean": {"rev-vdW-DF2": -0.15, "r²SCAN+rVV10": -0.26, "optB88-vdW": -0.14, "RPBE": 0.1}}, "rise_of_the_top_from_the_clean_face_eV": {"rev-vdW-DF2": 0.32, "r²SCAN+rVV10": 0.4, "optB88-vdW": 0.25, "RPBE": 0.26, "range": "0.15 eV, 49% of their mean size (0.15 eV without RPBE)", "signs": "agree"}, "rates": {"about": "By transition-state theory, at kT/h over the highest in free energy of the top and the two sides, with no tunnelling, diffusion or count of equivalent paths. Where two fragments meet, a constant is per site, and is to be multiplied by both coverages. The adsorbate's atoms vibrate harmonically on a rigid slab, with imaginary modes and those under 50 cm⁻¹ raised to that, which understates the entropy of what is loosely bound. They leave out the layer's own vibrations and the entropy of its arrangements.", "°C": [200, 300, 400], "forward": {"rev-vdW-DF2_zero_point_change_to_the_top_eV": -0.12, "rev-vdW-DF2_prefactor_over_the_top_at_300_°C_per_s": "4.4e+12", "log10_rate_constant_per_s": {"rev-vdW-DF2": [10.7, 11.1, 11.4], "r²SCAN+rVV10": [10.8, 11.2, 11.5], "optB88-vdW": [9.9, 10.4, 10.8], "RPBE": [8.9, 9.6, 10.1], "range": [1.9, 1.6, 1.4], "range_without_RPBE": [0.9, 0.8, 0.7]}}, "backward": {"rev-vdW-DF2_zero_point_change_to_the_top_eV": -0.01, "rev-vdW-DF2_prefactor_over_the_top_at_300_°C_per_s": "4.2e+13", "log10_rate_constant_per_s": {"rev-vdW-DF2": [10.9, 11.4, 11.8], "r²SCAN+rVV10": [9.9, 10.6, 11.1], "optB88-vdW": [10.6, 11.2, 11.6], "RPBE": [9.4, 10.2, 10.7], "range": [1.5, 1.2, 1.1], "range_without_RPBE": [1.0, 0.8, 0.7]}}, "from_the_gas": {"about": "Of an ideal gas that is trapped at every collision, and then either leaves or takes this step, on 15 sites a nm². It assumes a free way to where the path begins, which may be a ready hole in the layer, so the real chance may be orders of magnitude lower.", "collisions_per_site_and_s_at_10_Pa": [6500.0, 5900.0, 5400.0], "log10_chance_per_collision_if_the_way_in_is_free": {"rev-vdW-DF2": [0.0, 0.0, 0.0], "r²SCAN+rVV10": [0.0, 0.0, 0.0], "optB88-vdW": [0.0, 0.0, 0.0], "RPBE": [-7.4, -6.6, -6.1], "range": [7.4, 6.6, 6.1], "range_without_RPBE": [0.0, 0.0, 0.0]}}}, "in_rev-vdW-DF2": {"apart": {"CH3CH2I*": "I to 1 Ir", "CH2CH2I*": "C to 1 Ir; I to 1 Ir", "H*": "H to 1 Ir"}, "along_the_path": {"before": {"eV_against_the_top_on_the_structures_mesh": -0.1, "parting_C1–H2_Å": 1.11, "bonded": "I to 3 Ir"}, "top": {"eV_against_the_top_on_the_structures_mesh": 0.0, "parting_C1–H2_Å": 1.2, "bonded": "H to 1 Ir; I to 3 Ir"}, "after": {"eV_against_the_top_on_the_structures_mesh": -0.72, "parting_C1–H2_Å": 2.86, "bonded": "H to 1 Ir; I to 3 Ir"}}, "at_the_top": {"bonds_to_the_slab_Å": {"H2–Ir(s)": [1.97], "I8–Ir(s)": [2.72, 2.78, 2.93]}, "own_bonds_Å": {"C1–H2": 1.2, "C1–H3": 1.1, "C1–H4": 1.1, "C1–C5": 1.45, "C5–H6": 1.09, "C5–H7": 1.09, "C5–I8": 2.63}, "bader_charge_e": 0.07, "bader_charges_e": {"C1": -0.01, "H2": 0.03, "H3": 0.02, "H4": 0.02, "C5": -0.11, "H6": 0.02, "H7": 0.02, "I8": 0.06}, "work_function_eV": {"the_layer_alone": 3.85, "with_it": 3.73}, "wavenumbers_cm-1": "108i 49 58 60 91 107 196 283 293 627 756 843 946 1050 1135 1172 1284 1396 1438 1841 2962 3031 3041 3127", "to_the_nearest_spectators_Å": ["H6–H(l) 2.52", "I8–H(l) 3.11", "I8–H(l) 3.19"], "structure_Å": "C1 0.00 0.00 2.93; H2 0.01 0.22 1.76; H3 0.93 -0.57 3.05; H4 -0.88 -0.65 3.00; C5 -0.07 1.21 3.72; H6 -1.02 1.51 4.15; H7 0.82 1.56 4.25; I8 -0.02 3.28 2.08; Ir(s) 0.06 0.28 -0.21; Ir(s) -1.34 2.66 -0.22; Ir(s) 1.44 2.66 -0.21; Ir(s) 0.06 5.05 -0.25; H(l) -3.36 0.96 4.92; H(l) 1.73 5.82 2.44; H(l) -1.36 6.15 2.45"}}, "notes": ["Some of the clean face's values are from a cell of another width.", "Past the top further bonds part, to give C2H4* + H* + I*, so the path doesn't end at the equation's products."], "doubts": ["The barrier to getting through the layer from the gas has no estimate here, and may be what limits this step."], "run_times": ["a search for a fragment's layers with the learned potential PET-MAD (262 atoms): 4,219 s on 16 vCPUs (AMD EPYC).", "anneals by molecular dynamics, and relaxations with a learned potential, and not DFT (198 atoms): 129 s on one shared H100.", "relaxations with a learned potential, and not DFT (198 atoms): 2 s on one shared H100.", "rev-vdW-DF2 relaxation of a slab in our DFT code, 4 runs (198 atoms): 288 to 540 s each on 16 vCPUs (AMD EPYC).", "a run of our DFT code that needed more memory, 2 runs (198 atoms): 354 to 375 s each on 16 vCPUs (AMD EPYC).", "rev-vdW-DF2 single point on a slab in our DFT code, with a search for lower electronic states, 3 runs (198 to 206 atoms): 757 to 1,034 s each on 32 vCPUs (AMD EPYC, Intel Xeon).", "a search for a fragment's poses with the learned potential PET-MAD (158 atoms): 838 s on 16 vCPUs (AMD EPYC).", "a search for a step's saddles with the learned potential PET-MAD, 2 runs (158 to 206 atoms): 1,165 to 3,216 s each on 16 vCPUs (AMD EPYC).", "a search for a fragment's poses among spectators with the learned potential PET-MAD (206 atoms): 1,049 s on 16 vCPUs (AMD EPYC).", "rev-vdW-DF2 search for a saddle and its ends in our DFT code, with the learned potential PET-MAD choosing the steps (206 atoms): 6,373 s on 16 vCPUs (AMD EPYC).", "r²SCAN+rVV10 single point on a slab in our DFT code, with a search for lower electronic states (198 atoms): 1,107 s on 16 vCPUs (AMD EPYC).", "optB88-vdW single point on a slab in our DFT code, with a search for lower electronic states (198 atoms): 340 s on 16 vCPUs (AMD EPYC).", "RPBE single point on a slab in our DFT code, with a search for lower electronic states (198 atoms): 311 s on 16 vCPUs (AMD EPYC).", "rev-vdW-DF2 single point on a slab in our DFT code, with a search for lower electronic states (198 atoms): 130 s on 16 vCPUs (AMD EPYC).", "r²SCAN+rVV10 single point on a slab in our DFT code, with a search for lower electronic states (206 atoms): 529 s on 32 vCPUs (Intel Xeon).", "optB88-vdW single point on a slab in our DFT code, with a search for lower electronic states (206 atoms): 167 s on 32 vCPUs (AMD EPYC).", "RPBE single point on a slab in our DFT code, with a search for lower electronic states (206 atoms): 143 s on 32 vCPUs (AMD EPYC).", "rev-vdW-DF2 force constants of an adsorbate by finite differences in our DFT code, 2 runs (206 atoms): 1,347 to 3,307 s each on 16 vCPUs (AMD EPYC, Intel Xeon)."]}